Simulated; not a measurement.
{"formula": "Ba2CeNiO5", "space_group": "Cmc2_1", "property": "magnetic ground state among collinear orders", "method": {"name": "r²SCAN+U (U = 1 eV on Ce and 2.4 eV on Ni)", "program": "dft", "known_error": "On oxides and halides with a U in our tests, it told rightly whether a magnet has a net moment or is an antiferromagnet in 158 of 184, missed measured ordered moments by 0.3 μB on average, and gave an order to 10 of 11 that really have none."}, "notes": ["The moments are spins alone, and a site's is that within a sphere whose radius is about 0.4 of its atom's shortest bond.", "A label such as O3 counts that element's sites, in the structure's order.", "In our tests on oxides of divalent Mn or Ni, the gap in r²SCAN with a U was mostly too narrow, by up to 1.8 eV."], "caution": "Some of these results are doubtful; see the notes after them.", "values": {"magnetic_order": "antiferromagnetic", "kind_of_order_is_decided_in_this_method": true, "net_moment_μB_per_formula_unit": 0.0, "site_moments_μB": {"Ni": [1.58, -1.58], "O3": [0.06, -0.06], "O5": [0.06, -0.06]}, "list_of_orders": [{"order": "the ground state's order (spins opposed in all of the Ni–Ni pairs at 3.65 Å and none at 5.75 Å)", "energy_meV_per_magnetic_atom": -11.6}, {"order": "spins opposed in all of the Ni–Ni pairs at 3.65 Å and half at 5.75 Å", "energy_meV_per_magnetic_atom": -11.1}, {"order": "spins opposed in all of the Ni–Ni pairs at 3.65 Å and all at 5.75 Å", "energy_meV_per_magnetic_atom": -10.8}, {"order": "spins opposed in half of the Ni–Ni pairs at 3.65 Å and none at 5.75 Å", "energy_meV_per_magnetic_atom": -6.5}, {"order": "parallel spins", "energy_meV_per_magnetic_atom": 0}]}, "structure": {"cell": {"a": 3.648, "b": 14.733, "c": 11.193}, "sites": [["Ba", "4a", 0, 0.1016, 0], ["Ba", "4a", 0, 0.1281, 0.3587], ["Ce", "4a", 0, 0.1997, 0.6602], ["Ni", "4a", 0, 0.4549, 0.2428], ["O", "4a", 0, 0.0422, 0.6773], ["O", "4a", 0, 0.2913, 0.0352], ["O", "4a", 0, 0.3185, 0.2884], ["O", "4a", 0, 0.3428, 0.6783], ["O", "4a", 0, 0.5048, 0.4016]], "relaxed_in": "r²SCAN+U (U = 1 eV on Ce and 2.4 eV on Ni)", "starting_structure": "a calculated one from the Alexandria database"}, "ground_state": {"method": "r²SCAN+U", "program": "dft", "energy_above_hull_meV_per_atom": 99}, "notes_on_the_results": {"notes": ["By their coarse meshes of k-points, the list's energies can be several meV off.", "Spins are opposed in all of the Ni–Ni pairs at 3.65 Å. The spins form alternating (110) layers, 3.5 Å apart.", "This is the lowest state found from 12 collinear starts. The list's distances and energies, per Ni, are from rougher runs with fewer k-points, on the structure relaxed from parallel spins. With the two compared states relaxed and with the full k-points, this state lies 11.9 meV per Ni below parallel spins. The list leaves out further states, from −6.4 up.", "The electrons with a U may settle in several states, and this is the lowest that a search found in this cell."]}}